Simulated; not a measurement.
{"film": "amorphous In–Ga–Sn oxide (In:Ga:Sn = 1:1:1)", "defect": "an oxygen vacancy", "series": "Oxygen vacancies in amorphous In–Ga–Sn oxide (In:Ga:Sn = 1:1:1), from site to site", "method": "Plane-wave PAW DFT in our DFT code, at the one k-point (¼, ¼, ¼) and at the film's own fixed lattice. r²SCAN found the structures, with the middle of a smooth cutoff at 330 eV in the searches and then at 540 eV. HSE06, DD-PBE0 and HISS are single points at those structures, at 510 eV. DD-PBE0 has 1/ε∞ = 0.269 of exact exchange, by the film's calculated ε∞, and HISS is a double range-separated hybrid. An even number of electrons was relaxed without spin, and then tested for a lower magnetic state in r²SCAN, but in the hybrids only at saddles with a narrow gap. \"HSE06, relaxed\" is no single point, but has each structure converged again in HSE06. At each charge DFT relaxed starting structures about the site, and for a full shell that stayed there a learned potential proposed more. The lowest form at the site was taken, which needn't be the lowest in the cell. Where hops were searched, it then settled, step by step, into any lower minimum that it reaches with its electrons kept, either over less than 0.2 eV or, if that minimum is no hop away, by a way no higher than its lowest hop. Values are for the settled form unless they say otherwise. A vacancy lies at that O site of the perfect film which is left over when all O are matched to those by the least movement, so it can move while trapped electrons stay on some of the same metals. An ionised one often settles at another site, and its main level then includes that move. Annealing, which wasn't done, would let an ionised one find lower sites and the glass close up further about it, and so raise its levels. Where no other start held two electrons, some moved metals or an O by 1 to 3 Å to make room for them, and how fast such a form arises is unknown. A formation energy has the Fermi level at the conduction edge, counts O from ½O₂ and H from ½H₂ at rest, and has Kumagai and Oba's correction for a charge's images. A level (q/q′) is the Fermi level at which those charges tie. Levels are counted from the same method's conduction edge in the perfect cell, with its atoms at rest, so a negative one is in the gap and a positive one in the band. That edge is at Γ, from a 2×2×2 mesh. Electrons that spread over more than a quarter of the atoms are the band's, and give no value. Atoms' shares and charges, lengths and harmonic wavenumbers are r²SCAN's. A free energy adds the ideal gas and three modes for each atom that comes or goes, and no other change in the film's vibrations or edges. To see whether the glass itself had relaxed, each full shell's form was undone, with any missing O put back in the best of up to 25 holes. A form one hop away wasn't, and may include such a gain. It's the end of one of the lowest few hops, and others may end lower. A metal counts as bonded to O and to H within 2.65 and 2.45 Å for In, 2.35 and 2.2 Å for Ga and 2.6 and 2.35 Å for Sn. A bond to O is broken or made if it passes that by 0.15 Å on both sides. Coordinates are in Å from the O, the vacant site, the H or the middle of two H.", "film's_making": "The film is modelled by 6 cubic and periodic cells of 152 atoms, with no surface and no hydrogen of their own. They're fully oxidised (In at +3, Ga at +3, Sn at +4), so no cation dopes them, and they have no carriers. A learned potential cooled each from a melt, at 30 K/ps from 1,900 to 700 K, at no pressure. Its cations began mixed at random, and cells so small can't show whether they would separate. r²SCAN relaxed the cells to zero pressure, though a cube keeps a shear stress, mostly of 1 to 2 GPa, and aged them: it put a vacancy (neutral, and +2) or a proton at each O, or a hydride beside each metal atom, relaxed, undid that and relaxed again, and kept forms that were over 0.04 eV lower with no O–O or metal–metal bond. A wider search can still find lower ones. A sputtered or ALD film isn't made so, and its structure may differ.", "known_errors": "A random sample of defects was repeated, across some tens of amorphous oxides of In or Sn with various other cations. At the same structures, 34 r²SCAN levels differed in VASP by 0.03 eV, and 70 formation energies by 0.05 (root mean squares; 2 and 4% of the gap). From each method's conduction edge, 136 levels lay on average 0.53 eV higher in r²SCAN than in the RPA with G₀W₀'s edge, and 0.38 higher in HSE06 (20 and 14% of G₀W₀'s gap). DD-PBE0's and HISS's differed from the RPA's by 2 and 4% of it (root mean squares), though their gaps are 19 and 23% wider. None of those was a one-electron level, or that of a hydroxyl's own search. The following tests are of the same methods in amorphous In–Ga–Zn oxides, and not in this film. At 34 sites r²SCAN's search was repeated with twice the effort and another seed. Of their 60 forms, 49 kept their energy within 0.05 eV. Seven came out lower, by up to 0.4 eV (about 30% of r²SCAN's gap), and four higher, by up to 0.75. Forms in five compositions were relaxed again in cells eight times as large, in r²SCAN at the lower cutoff and with no new search. Some bare vacancies then gave their electrons to the band, and fell by 0.4 to 1.5 eV (30% of r²SCAN's gap or more), so the small cell can hold forms that a film wouldn't. They were all three neutral ones whose filled level lay within 0.3 eV of the conduction edge, three of 13 from there to 0.7, and seven of nine at +1 within 0.6, but none of 13 deeper forms. With electrons kept at the defect, 39 levels moved by 0.05 eV (root mean square; 4% of that gap), and 81 formation energies by 0.06, but 20 others, in which more than five atoms move over 0.5 Å, by 0.18 (15%). Where the ionised vacancy barely stays at its site, how far it settles depends on the search. ", "lab_check": "Nothing that this method gives for defects in this film has been checked against measurements. Against six measured amorphous oxides with Sn or Mg, HSE06's gaps were on average 31% too narrow, and HISS's and DD-PBE0's 12 and 15% off (root mean squares). What follows is of the same method in oxides of In, Ga and Zn alone. We found no measured thermodynamic level or formation energy of this defect in an amorphous film, so those and their trends with composition are unchecked. In crystalline ZnO, each method makes the vacancy deep, with no stable +1 charge, as is observed. Its filled level's depth there was 32% (1.0 eV) less than its absorption peak's energy in HSE06, which misses our bar of 0.8 eV, and 9 to 11% less in DD-PBE0 and HISS. With no bar set, 53 neutral vacancies' filled levels in amorphous InGaZnO₄ were compared with the mean optical depths of states in two sorts of transistor, which were put down to vacancies only by comparison with DFT. On average HSE06's were 17 and 31% too shallow, DD-PBE0's 36 and 13% too deep, and HISS's within 15%. HSE06's gap of amorphous InGaZnO₄ is 21% under measured ones, and DD-PBE0's and HISS's are 8 to 9% over.", "cell": {"atoms": "In19 Ga19 Sn19 O95", "side_Å": 12.5, "film's_density_g/cm³": 6.24}, "site": "cell 6, site 97 (In2Sn), an O that was chosen at random, apart from its cell's others", "that_O_in_the_perfect_film": {"its_metals_(and_how_many_O_each_has)": "Sn at 2.02 Å (6 O), In at 2.07 Å (5 O), In at 2.14 Å (6 O)", "Bader_charge_e": -1.28, "electron's_potential_energy_over_the_mean_at_O_eV": 0.16, "atoms_within_3.5_Å_xyz": "O 0.00 0.00 0.00; Sn -0.96 -1.52 0.94; In 0.29 1.90 0.75; In 0.33 0.24 -2.10; O 1.16 2.19 -1.28; O -1.94 -0.39 -2.01; O 0.73 -2.12 1.91; O -0.63 -2.87 -0.57; O -2.99 -0.81 0.41; O -1.65 -0.80 2.70; O -0.47 1.80 2.70; O -2.70 1.85 0.68; O 2.07 1.71 2.05"}, "cell's_gap_eV": {"r²SCAN": 1.44, "HSE06": 2.46, "DD-PBE0": 3.33, "HISS": 3.42, "HSE06, relaxed": 2.52}, "calculated_static_permittivity_in_the_correction": 13.7, "charges": [{"charge": "+2", "starting_structures": "22, of which 22 went to another place or bonding", "has_settled_at_another_O_site": {"its_metals_(and_how_many_O_each_has)": "Sn at 2.04 Å (6 O), In at 2.16 Å (6 O), In at 2.35 Å (6 O), In at 2.36 Å (6 O)", "Bader_charge_e": -1.28, "electron's_potential_energy_over_the_mean_at_O_eV": 0.55}, "from_the_chosen_site_Å": 2.82, "film's_change": {"furthest_move": "O by 2.34 Å", "move_over_0.5_Å": "4 O", "bonds_broken": "3 In–O and 1 Sn–O", "bonds_made": "1 In–O and 1 Sn–O"}, "atoms_within_3.5_Å_xyz": "O 1.46 -0.99 -1.01; O -2.10 0.46 -0.55; Sn -1.42 1.31 1.16; In -0.01 0.04 -2.28; O 1.50 0.55 1.69; O -1.05 -0.35 2.25; In 2.39 0.73 -0.22; In -0.30 -2.62 -0.12; O -1.06 -1.78 -1.88; O -0.84 2.68 -0.20; O 1.28 1.77 -1.81; O 1.23 -2.52 1.37; Sn 0.96 -1.11 2.82; O -2.43 -2.27 0.42; Ga -3.29 -0.98 -0.63", "formation_energy_eV": {"r²SCAN": 1.61, "HSE06": 1.67, "DD-PBE0": 2.46, "HISS": 2.63, "HSE06, relaxed": 1.76}, "of_which_the_images'_correction_in_r²SCAN_eV": 0.35}, {"charge": "+1", "starting_structures": "4, of which 2 gave electrons to the conduction band", "trapped_electrons": {"of_the_highest_filled_level": "In with 4 O has 20% (and gains 0.33 e), Sn with 5 O has 8% (and gains 0.21 e)", "closest_of_those_metals": "In–Sn at 3.62 Å, against 3.64 in the perfect film"}, "film's_change": {"furthest_move": "O by 0.88 Å", "move_over_0.5_Å": "1 O", "bonds_broken": "1 In–O"}, "trapped_electrons'_Kohn–Sham_level_eV": {"r²SCAN": -0.19, "HSE06": -0.53, "DD-PBE0": -1.27, "HISS": -0.91, "HSE06, relaxed": -0.66}, "formation_energy_eV": {"r²SCAN": 3.82, "HSE06": 3.82, "DD-PBE0": 4.26, "HISS": 4.67, "HSE06, relaxed": 3.86}, "of_which_the_images'_correction_in_r²SCAN_eV": 0.09}, {"charge": "0", "starting_structures": "30, of which 7 gave electrons to the conduction band", "trapped_electrons": {"of_the_highest_filled_level": "In with 4 O has 18% (and gains 0.62 e), Sn with 5 O has 14% (and gains 0.57 e)", "closest_of_those_metals": "In–Sn at 3.02 Å, against 3.64 in the perfect film"}, "film's_change": {"furthest_move": "O by 1.28 Å", "move_over_0.5_Å": "5 O, 1 Sn, 1 In and 1 Ga", "bonds_broken": "2 In–O, 2 Ga–O and 1 Sn–O", "bonds_made": "1 In–O, 2 Ga–O and 3 Sn–O"}, "atoms_within_3.5_Å_xyz": "In -0.43 1.59 0.34; Sn -0.96 -1.33 0.84; O 0.95 -1.40 1.76; In 0.47 0.30 -2.50; O 1.11 2.04 -1.31; O -1.99 -0.41 -1.93; O -0.58 -2.80 -0.55; O -0.20 1.85 2.41; O -3.04 -0.73 0.55; O -1.28 -0.67 2.85; O -2.67 1.86 0.61; Sn 0.62 0.26 3.31", "trapped_electrons'_Kohn–Sham_level_eV": {"r²SCAN": -0.72, "HSE06": -1.27, "DD-PBE0": -2.06, "HISS": -1.81, "HSE06, relaxed": -1.36}, "formation_energy_eV": {"r²SCAN": 3.53, "HSE06": 3.44, "DD-PBE0": 3.51, "HISS": 4.01, "HSE06, relaxed": 3.44}}], "level_(+2/0)_from_the_conduction_edge_eV": {"r²SCAN": 0.96, "HSE06": 0.88, "DD-PBE0": 0.53, "HISS": 0.69, "HSE06, relaxed": 0.84}, "stable_charge_at_the_conduction_edge,_before_any_hop": {"r²SCAN": "+2", "HSE06": "+2", "DD-PBE0": "+2", "HISS": "+2", "HSE06, relaxed": "+2"}, "those_methods_agree_on_it": true, "levels_with_every_charge_at_the_chosen_site_eV": {"(+1/0)": {"r²SCAN": -0.29, "HSE06": -0.38, "DD-PBE0": -0.76, "HISS": -0.66, "HSE06, relaxed": -0.41}}, "notes": ["At charge +1, in r²SCAN and HSE06, the highest filled level lies over the conduction edge or within 0.6 eV of it, so in a larger cell the band may take its electrons.", "At charge 0, the film doesn't go back once the defect is undone, but in r²SCAN stays 0.19 eV over where it began."], "note_on_the_runs": "A run of rough relaxations has up to four, with the time of all and the steps of the longest.", "run_times": ["rough r²SCAN relaxations of a search, in our DFT code, 35 runs (151 to 152 atoms): 57 to 1,394 s each on 4 vCPUs (AMD EPYC, AMD EPYC 9755, Intel Xeon).", "relaxations with a learned potential, and not DFT (151 atoms): 10 s on one shared H100.", "r²SCAN relaxation and single point, in our DFT code, 5 runs (151 to 152 atoms): 137 to 553 s each on 8 vCPUs (AMD EPYC, Intel Xeon).", "single points in HSE06, DD-PBE0, HISS, with the search for lower states, in our DFT code, 4 runs (151 to 152 atoms): 35 to 88 s each on one H100.", "HSE06 relaxation and single point, in our DFT code, 4 runs (151 to 152 atoms): 20 to 41 s each on one H100.", "the molecule O₂ in each method, in our DFT code (2 atoms): 188 s on 8 vCPUs (Intel Xeon).", "r²SCAN force constants by finite differences, in our DFT code (152 atoms): 272 s on 8 vCPUs (AMD EPYC 9755).", "single points in r²SCAN, HSE06, DD-PBE0, HISS, with the search for lower states, in our DFT code (152 atoms): 102 s on one H100.", "single points in HSE06, with the search for lower states, in our DFT code (152 atoms): 36 s on one H100."]}